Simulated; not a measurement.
{"formula": "NaEuBO3", "space_group": "C2/m", "property": "refractive index and optical absorption", "method": {"name": "r²SCAN by independent particles, moved to HSE06's gap, without excitons, local fields, phonons or spin–orbit coupling", "program": "dft", "known_error": "We have no test on magnets, and in our tests on 54 other crystals with direct gaps over 1.2 eV, it missed the refractive index measured below the gap by 3% on average."}, "notes": ["The onsets share the error of HSE06's gap. In our tests on three rock-salt chalcogenides of divalent europium, HSE06's gap was 1 to 1.5 eV narrower than the measured one, and we have no test on its other compounds.", "The remaining notes are on the crystal's structure and ground state.", "r²SCAN can make the volume of a compound of divalent Eu 5% too small.", "r²SCAN puts europium's filled 4f states too high, so the real gap may be much wider than r²SCAN's.", "r²SCAN can choose the wrong magnetic order, or give one to a crystal that really has none."], "caution": "Some of these results are doubtful; see the notes after them.", "values": {"refractive_index_at_long_wavelengths": 1.78, "electronic_permittivity": 3.18, "refractive_index_at_589_nm": 1.85, "refractive_index_at_589_nm_by_polarisation": {"along b": 1.8, "nearly perpendicular to the bc plane": 1.85, "at 3° from c": 1.9}, "birefringence_at_long_wavelengths": 0.056, "birefringence_at_589_nm": 0.105, "abbe_number": null, "onset_of_direct_absorption_at_1_per_μm_eV": 2.49, "onset_above_band_gap_eV": 0.19, "onset_of_direct_absorption_at_10_per_μm_eV": 3.47, "direct_absorption_at_589_nm_per_μm": 0, "efficiency_of_an_ideal_solar_cell_0.5_μm_thick_by_direct_absorption_percent": 11.7}, "structure": {"cell": {"a": 9.151, "b": 5.399, "c": 6.003, "beta": 102.47}, "sites": [["Na", "2a", 0, 0, 0], ["Na", "2c", 0, 0, 0.5], ["Eu", "4i", 0.3311, 0, 0.2661], ["B", "4i", 0.3348, 0, 0.7502], ["O", "4i", 0.2096, 0, 0.8438], ["O", "8j", 0.1027, 0.2811, 0.3028]], "relaxed_in": "r²SCAN", "starting_structure": "a calculated one from the Open Quantum Materials Database"}, "ground_state": {"method": "r²SCAN", "program": "dft", "energy_above_hull_meV_per_atom": 0, "magnetic_order": "ferromagnetic", "kind_of_order_is_decided_in_this_method": false}, "notes_on_the_results": {"notes": ["Every transition is moved up by 2.07 eV, which makes the least direct gap 2.30 eV, as in HSE06. That is also its band gap.", "The transition across r²SCAN's least direct gap, at Γ, is forbidden or nearly so: its Kane energy 2|p|²/m is under 0.01 eV. No transition at that point up to 3.0 eV higher has a mean Kane energy of 1 eV.", "Some polarisation reaches 1 per μm at 2.44 eV, and at 2.65 eV all of them do, a spread of 0.21 eV. The first polarisation lies nearly perpendicular to the ab plane and the last along b, 90° apart.", "Up to 9 eV, the mean ε₂, smoothed by 0.1 eV, has peaks of 1.0 at 3.5 eV and 1.1 at 5.0 eV.", "The mean index rises by 0.1017 from 656 to 486 nm, for an Abbe number of 8.4, which doesn't count, since the crystal absorbs at or near those wavelengths.", "Sunlight (AM1.5G) offers 9.0 mA/cm² above the band gap of 2.30 eV, of which a film 500 nm thick on a mirror, with no reflection at its front, absorbs 6.4. With only the radiative loss of a perfect absorber with that gap, a film's efficiency would be 11.7%. That is as uncertain as the absorption near the edge.", "The shift exceeds the gap that it corrects, so the strength of the absorption near the edge is uncertain. Where that absorption is strong, the index is uncertain too, even at long wavelengths. In a magnet one shift for all transitions is crude, and those within an ion's own shell, which colour many such crystals, are missing. Local fields, which are strong in a molecule or a molecular ion, would lower the index most along its bonds, and can halve the birefringence. r²SCAN misplaces the f levels of Eu, so the transitions from or to them are unreliable.", "The remaining notes are on the crystal's structure and ground state.", "Going by its formulas, the lowest mixture of competing phases holds more trivalent Eu than the crystal does. r²SCAN binds that ion too weakly, and so puts the crystal too low against that mixture.", "The magnetic order is undecided, since the lowest states are too close to rank with confidence.", "The gap depends on the order: in r²SCAN and on the same k-points, another state, with opposed spins and no net moment, has a gap that is 0.17 eV wider."]}, "run_times": {"this_property": ["HSE06 single point with band energies (12 atoms, 48 k-points, bands at 4 k-points, spin-polarised): 36 s on 16 vCPUs (Intel Xeon).", "r²SCAN single point with independent-particle optics (12 atoms, 360 k-points, 180-point k-mesh for the optics, 112 bands, k·p interpolation between the k-points, spin-polarised): 21 s on 16 vCPUs (AMD EPYC).", "r²SCAN single point with independent-particle optics (12 atoms, 360 k-points, 1 k-point for the optics, 39 empty bands, spin-polarised): 51 s on 16 vCPUs (Intel Xeon).", "Together these used 29 vCPU-minutes."]}}